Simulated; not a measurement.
{"formula": "Ag2ZnGa", "space_group": "P4/mmm", "property": "orbital make-up of the electronic states", "method": {"name": "r²SCAN, with Löwdin's projections of the states", "program": "our DFT code", "known_error": "In our tests on 61 crystals, our DFT code and VASP agreed within 0.05 eV on a centre and 1 point on a share nine times in ten, but another choice of orbitals often changes a share by 10 to 60% of itself, and typically moves a centre by 0.1 eV, or by 0.3 for an early metal's d and 0.7 for a metal's p."}, "notes": ["Our DFT code projects the states on free atoms' orbitals, made orthogonal by Löwdin's method, and our own script averages over energy, so counts and shares are approximate.", "A shell's centre is the mean energy of the middle 80% of its filled states, over all its element's atoms, and its marks are the means around their 10% and 90% points. Its count includes its share of the bonds, so a formally empty shell has one too.", "In our tests against measurement (in arXiv:1505.05245 and arXiv:2007.11150), r²SCAN put the d states of Zn and Cd 1.6 to 3.2 eV too high.", "Energies are from the Fermi level, and states are counted down to −12 eV, or −17 for Zn 3d, Ga 4s and Ga 4p. A shell may have gaps between its marks, so its centre is a mean and needn't be a level. Weight in a distant band can pull a mark far out, and the centre too.", "Densities of states are of both spins, and are converged to about 5%, except beside narrow peaks and in dips. Those at the Fermi level are averaged over about 0.1 eV, so beside a steep edge they take in its tail."], "caution": "Some of these results are doubtful; see the notes after them.", "structure": {"cell": {"a": 3.232, "c": 6.205}, "sites": [["Ag", "2g", 0, 0, 0.2402], ["Zn", "1c", 0.5, 0.5, 0], ["Ga", "1d", 0.5, 0.5, 0.5]], "relaxed_in": "r²SCAN", "starting_structure": "a calculated one from the Alexandria database"}, "values": {"filled_shells": {"Ag 4d": {"electrons_per_atom": 9.8, "centre_eV": -5.59, "lower_mark_eV": -6.9, "upper_mark_eV": -4.5}, "Zn 3d": {"electrons_per_atom": 10.0, "centre_eV": -8.04, "lower_mark_eV": -8.3, "upper_mark_eV": -7.1}, "Ga 4s": {"electrons_per_atom": 1.4, "centre_eV": -6.3, "lower_mark_eV": -9.6, "upper_mark_eV": -1.1}, "Ga 4p": {"electrons_per_atom": 2.6, "centre_eV": -3.82, "lower_mark_eV": -8.0, "upper_mark_eV": -0.8}}, "states_at_the_fermi_level_per_eV_per_atom": 0.23, "mean_states_per_eV_per_atom_in_ranges_from_the_fermi_level": {"−1.5 to 0 eV": 0.26, "−0.3 to 0 eV": 0.23, "0 to 0.3 eV": 0.24, "0 to 1.5 eV": 0.27}, "shares_at_the_fermi_level_percent": {"Ga 4p": 36, "Ga 4s": 14, "Ag 4d": 8, "the rest": 41}, "states_at_the_fermi_level_per_eV_per_atom_of_its_element": {"Ag 4d": 0.039, "Zn 3d": 0.004, "Ga 4s": 0.13, "Ga 4p": 0.33}}, "ground_state": {"method": "r²SCAN", "program": "our DFT code", "energy_above_hull_meV_per_atom": 74, "magnetic_order": "none"}, "notes_on_the_results": {"notes": ["Within 1.5 eV of the Fermi level the density of states, per eV and atom and averaged over about 0.1 eV, is highest (0.34) at −1.15 eV. Within 1.5 eV of the Fermi level it is lowest (0.22) at −0.40 eV.", "The rest of the states lies in shells that aren't named, such as most elements' outer s, or in no orbital, as between the atoms. At the Fermi level it is so large that the named shells are a poor description. Most metals' empty p shells aren't projected on, so their neighbours' counts and shares take in part of that weight.", "The remaining notes are on the crystal's structure and ground state.", "Another structure of this formula, one from Alexandria in space group Imm2, lies 43 meV per atom below the crystal."]}, "run_times": {"this_property": ["Our DFT code, r²SCAN single point with density of states (4 atoms, 726 k-points, 4,400-point k-mesh for the density of states): 35 s on 4 vCPUs (Intel Xeon)."]}}